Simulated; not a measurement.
{"formula": "MoAl5", "space_group": "P321", "property": "orbital make-up of the electronic states", "method": {"name": "r²SCAN, with Löwdin's projections of the states", "program": "our DFT code", "known_error": "In our tests on 61 crystals, our DFT code and VASP agreed within 0.05 eV on a centre and 1 point on a share nine times in ten, but another choice of orbitals often changes a share by 10 to 60% of itself, and typically moves a centre by 0.1 eV, or by 0.3 for an early metal's d and 0.7 for a metal's p."}, "notes": ["Our DFT code projects the states on free atoms' orbitals, made orthogonal by Löwdin's method, and our own script averages over energy, so counts and shares are approximate.", "A shell's centre is the mean energy of the middle 80% of its filled states, over all its element's atoms, and its marks are the means around their 10% and 90% points. Its count includes its share of the bonds, so a formally empty shell has one too.", "Energies are from the Fermi level, and states are counted down to −17 eV. A shell may have gaps between its marks, so its centre is a mean and needn't be a level. Weight in a distant band can pull a mark far out, and the centre too.", "Densities of states are of both spins, and are converged to about 5%, except beside narrow peaks and in dips. Those at the Fermi level are averaged over about 0.1 eV, so beside a steep edge they take in its tail.", "The rest of the states lies in shells that aren't named, such as most elements' outer s, or in no orbital, as between the atoms. Most metals' empty p shells aren't projected on, so their neighbours' counts and shares take in part of that weight."], "values": {"filled_shells": {"Mo 4d": {"electrons_per_atom": 5.8, "centre_eV": -2.33, "lower_mark_eV": -5.3, "upper_mark_eV": -0.9}, "Al 3p": {"electrons_per_atom": 2.1, "centre_eV": -4.5, "lower_mark_eV": -8.9, "upper_mark_eV": -1.4}}, "states_at_the_fermi_level_per_eV_per_atom": 0.21, "mean_states_per_eV_per_atom_in_ranges_from_the_fermi_level": {"−1.5 to 0 eV": 0.37, "−0.3 to 0 eV": 0.17, "0 to 0.3 eV": 0.26, "0 to 1.5 eV": 0.37}, "shares_at_the_fermi_level_percent": {"Al 3p": 43, "Mo 4d": 41, "the rest": 16}, "states_at_the_fermi_level_per_eV_per_atom_of_its_element": {"Mo 4d": 0.51, "Al 3p": 0.11}}, "structure": {"cell": {"a": 4.89, "c": 43.873}, "sites": [["Mo", "2c", 0, 0, 0.1497], ["Mo", "2c", 0, 0, 0.351], ["Mo", "2d", "1/3", "2/3", 0.0496], ["Mo", "2d", "1/3", "2/3", 0.2508], ["Mo", "2d", "1/3", "2/3", 0.5496], ["Al", "2c", 0, 0, 0.0487], ["Al", "2c", 0, 0, 0.2502], ["Al", "2c", 0, 0, 0.4515], ["Al", "2d", "1/3", "2/3", 0.1502], ["Al", "2d", "1/3", "2/3", 0.3516], ["Al", "2d", "1/3", "2/3", 0.4487], ["Al", "2d", "1/3", "2/3", 0.6511], ["Al", "2d", "1/3", "2/3", 0.7498], ["Al", "2d", "1/3", "2/3", 0.8499], ["Al", "2d", "1/3", "2/3", 0.9486], ["Al", "3e", 0.6587, 0, 0], ["Al", "3f", 0.3421, 0, 0.5], ["Al", "6g", -0.0069, 0.3252, 0.6996], ["Al", "6g", -0.0076, 0.3264, 0.9001], ["Al", "6g", 0.0056, 0.6721, 0.2002], ["Al", "6g", -0.0092, 0.6661, 0.4004]], "relaxed_in": "r²SCAN", "starting_structure": "a measured one from the Crystallography Open Database"}, "ground_state": {"method": "r²SCAN", "program": "our DFT code", "energy_above_hull_meV_per_atom": 0, "magnetic_order": "none"}, "notes_on_the_results": {"notes": ["Within 1.5 eV of the Fermi level the density of states, per eV and atom and averaged over about 0.1 eV, is highest (0.94) at −1.45 eV. It stays above half of that from −2.43 to −1.07 eV. Within 1.5 eV of the Fermi level it is lowest (0.14) at −0.35 eV."]}, "run_times": {"this_property": ["Our DFT code, r²SCAN single point with density of states (60 atoms, 243 k-points, 768-point k-mesh for the density of states): 6.2 min on 16 vCPUs (AMD EPYC)."]}}